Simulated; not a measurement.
{"formula": "Mn3CrO6", "space_group": "R-3", "property": "band gap", "method": {"name": "HSE06, without phonons or spin–orbit coupling", "program": "dft", "known_error": "In our tests on 44 magnetic insulators of 3d metals, HSE06 missed the measured gap, mostly an edge of absorption, by 0.7 eV on average, and was usually too wide."}, "notes": ["HSE06's band edges were sought on its k-mesh, at points where the ground state's bands lie at or near their edges, and where its own levels pointed to a narrower gap. So a place that symmetry doesn't fix is usually taken from those bands, and is only rough.", "Coordinates of k are in the reciprocal axes of the conventional cell.", "The remaining notes are on the crystal's structure and ground state.", "r²SCAN+U can choose the wrong magnetic order, or give one to a crystal that really has none."], "caution": "The crystal's structure or ground state is in some doubt; see the notes after the results.", "structure": {"cell": {"a": 8.611, "c": 9.589}, "sites": [["Mn", "18f", 0.0376, 0.2796, 0.2011], ["Cr", "3a", 0, 0, 0], ["Cr", "3b", 0, 0, 0.5], ["O", "18f", 0.0028, 0.1983, 0.3929], ["O", "18f", 0.0035, 0.1804, 0.873]], "relaxed_in": "r²SCAN+U (U = 1.7 eV on Mn and 1 eV on Cr)", "starting_structure": "a calculated one from the Open Quantum Materials Database"}, "values": {"band_gap_eV": 2.1, "gap_type": "direct", "valence_top_at": "near k = (0, 0, 0.16)", "conduction_bottom_at": "near k = (0, 0, 0.16)", "least_direct_gap_eV": 2.1, "sizes_of_the_largest_moments_within_atomic_spheres_μB": {"Mn": 3.39, "Cr": 2.47}}, "ground_state": {"method": "r²SCAN+U", "program": "dft", "energy_above_hull_meV_per_atom": 67, "band_gap_eV": 0.69, "magnetic_order": "ferromagnetic"}, "notes_on_the_results": {"notes": ["Both edges belong to the majority spin.", "The conduction bands are as low at Γ, to within 0.01 eV.", "The remaining notes are on the crystal's structure and ground state.", "The crystal lies 67 meV per atom above another structure of this formula, one from our own calculations in space group Ia-3."]}, "run_times": {"this_property": ["HSE06 single point with band energies (20 atoms, 54 k-points, bands at 5 k-points, spin-polarised): 59 s on 16 vCPUs (AMD EPYC)."]}}